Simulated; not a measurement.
{"formula": "ZrPd8", "space_group": "I4/mmm", "property": "plasma frequency and Fermi velocity", "method": {"name": "r²SCAN", "program": "The DFT code and BoltzTraP2 26.3.1", "known_error": "In our tests on 28 metals, its plasma frequencies missed the measured ones by 13% in the median and were mostly too high, most of all in the magnets Fe and FeSn, at 1.7 and 2.6 times the measured."}, "notes": ["BoltzTraP2 interpolated the bands from 997 irreducible k-points. The sums over the Fermi surface are at 300 K, without spin–orbit coupling. The plasma frequency is Drude's, unscreened. All electrons are taken to have one mean free path λ, which isn't calculated. Correlations that make electrons heavier are left out."], "structure": {"cell": {"a": 8.375, "c": 3.957}, "sites": [["Zr", "2a", 0, 0, 0], ["Pd", "8h", 0.3333, 0.3333, 0], ["Pd", "8i", 0.3324, 0, 0]], "relaxed_in": "r²SCAN", "starting_structure": "a calculated one, made by putting other elements into a structure from the Materials Project or the Crystallography Open Database and relaxing it with the learned potential PET-OMat"}, "values": {"plasma_frequency_eV": 4.87, "rms_fermi_velocity_1e5_m_per_s": 4.18, "resistivity_times_mean_free_path_1e-16_ohm_m2": 10.7, "lowest_plasma_frequency_eV": 4.66, "highest_plasma_frequency_eV": 4.97, "resistivity_times_mean_free_path_along_best_axis_1e-16_ohm_m2": 10.4, "resistivity_times_mean_free_path_along_worst_axis_1e-16_ohm_m2": 10.8}, "ground_state": {"method": "r²SCAN", "program": "dft", "energy_above_hull_meV_per_atom": 0, "magnetic_order": "none"}, "notes_on_the_results": {"notes": ["The plasma frequency is 4.97 eV in the ab plane and 4.66 along c, with a root mean square of 4.87. On their own k-mesh, these sums have 0.80 states per eV and atom at the Fermi level.", "The resistivity times λ is 10.8 × 10⁻¹⁶ Ω m² in the ab plane and 10.4 along c, with a harmonic mean of 10.7."]}, "run_times": {"this_property": ["r²SCAN single point with band energies (9 atoms, 320 k-points, bands at 78 k-points): 21 s on 4 vCPUs (AMD EPYC).", "r²SCAN single point with band energies, 7 runs (9 atoms, 320 k-points): from 11 s (bands at 159 k-points) to 19 s (bands at 498 k-points) on 16 vCPUs, summing to 1.7 min.", "BoltzTraP2, band interpolation and Boltzmann transport, 4 runs (9 atoms, 7 bands): from 10 s (78 irreducible k-points) to 15 s (997 irreducible k-points) on 4 vCPUs (Intel Xeon), summing to 45 s.", "Together these used 31 vCPU-minutes."]}}